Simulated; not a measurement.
{"formula": "Cs3Na2YF9", "space_group": "P-3m1", "property": "band gap", "method": {"name": "HSE06, without phonons or spin–orbit coupling", "program": "dft", "known_error": "In our tests HSE06 and r²SCAN disagreed on which magnets are half-metals, as on Co₂MnSi and Co₂FeSi, and we have no test of one spin's gap against measurement."}, "notes": ["HSE06 exaggerates a metal's splitting of the spins, and can make a half-metal of one that really has no such gap, or no moments.", "The calculation keeps the crystal's symmetry, so it could miss a gap that needs orbitals or charges to order, or atoms to pair.", "The remaining notes are on the crystal's structure and ground state.", "r²SCAN can give a metal moments that are too large, or that the real one lacks, and can choose the wrong order."], "caution": "The crystal's structure or ground state is in some doubt; see the notes after the results.", "values": {"band_gap_eV": 0.0, "gap_of_one_spin_eV": 9.35, "sizes_of_the_largest_moments_within_atomic_spheres_μB": {"F": 0.34}}, "structure": {"cell": {"a": 6.313, "c": 7.979}, "sites": [["Cs", "1a", 0, 0, 0], ["Cs", "2d", "1/3", "2/3", 0.3197], ["Na", "2d", "1/3", "2/3", 0.8164], ["Y", "1b", 0, 0, 0.5], ["F", "3e", 0.5, 0, 0], ["F", "6i", 0.1615, 0.8385, 0.6581]], "relaxed_in": "r²SCAN", "starting_structure": "a calculated one from the Alexandria database"}, "ground_state": {"method": "r²SCAN", "program": "dft", "energy_above_hull_meV_per_atom": 38, "band_gap_eV": 0.0, "magnetic_order": "ferromagnetic", "kind_of_order_is_decided_in_this_method": false}, "notes_on_the_results": {"notes": ["It is a half-metal in HSE06: the majority spin has a gap of 9.35 eV, with the Fermi level about 1.4 eV above the gap's lower edge.", "In r²SCAN it is a half-metal too.", "The remaining notes are on the crystal's structure and ground state.", "The magnetic order is undecided, since the lowest states are too close to rank with confidence.", "The ground state's Fermi level lies about 0.1 eV below a gap of about 7.8 eV, with 1 hole between them for every 15 atoms. The crystal's carriers and moments are those of holes in its anions' p bands. A functional without exact exchange spreads such holes too far, and so can a hybrid on the same symmetric structure. A real crystal would probably trap them, on single anions or in bonds between two, and not be a magnetic metal."]}, "run_times": {"this_property": ["HSE06 single point with band energies (15 atoms, 72 k-points, bands at 2 k-points, spin-polarised): 71 s on 16 vCPUs (Intel Xeon)."]}}